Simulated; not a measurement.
{"fragment": "Hdmap", "formula": "C5H13NO", "abbreviations": {"Hdmap": "1-dimethylamino-2-propanol, C5H13NO"}, "face": "NiAl(110)", "about": "Part of a network of reactions for the thermal atomic layer deposition of NiAl on itself. The slab was cut from the crystal at rev-vdW-DF2's lattice (a = 2.881 Å), and is 6.2 Å thick, with its lowest 50% of atoms held and Al and Ni outermost. In rev-vdW-DF2 it had the lowest surface energy of 8 endings of 5 low-index faces that aren't polar, each in its smallest cell, at chemical potentials midway between those of the film's equilibria with its two neighbouring solids. In rev-vdW-DF2's tests of this slab with Cl, CO and an adatom, a finer k-mesh than the energies' moved an energy of adsorption by up to 0.02 eV (1.2%), a wider cell (where the site was the same) by 0.01 eV (1.1%), and more held layers by 0.04 eV (2.9%), where the percentages are of those energies' mean size.", "method": "Plane-wave PAW DFT. rev-vdW-DF2 made the structures and vibrations, from starts that learned potentials proposed, and r²SCAN+rVV10, optB88-vdW and RPBE are single points on those structures. optB88-vdW is close kin to rev-vdW-DF2, so their agreement shows little, and RPBE has no dispersion, so it binds large fragments too weakly. A star marks what is adsorbed. Each fragment is alone in its cell on a clean face, where a film that grows is crowded and rough. Energies are electronic, with no zero-point energy unless they say so. The slab is Al32Ni32, with its lowest 32 atoms held, in a cell of 0.94 nm² by 25 Å, with a dipole correction. Its k-mesh is 2×2 shifted for structures and 3×3 for energies, which are extrapolated from a Gaussian smearing of 0.2 eV. Each energy had a search for lower electronic states. rev-vdW-DF2's also tested for a magnet, and the other methods have spin only where it found one. Free molecules and solids were relaxed in rev-vdW-DF2 too, in cells and meshes of their own, and each method has one cutoff for them and the slab. Atoms count as bonded within 1.22 times the sum of their covalent radii plus 0.1 Å, and hollows of different stacking aren't told apart. Wavenumbers are with the slab held still, so by the reduced mass the stretch of a bond to one of its atoms is too low, by up to about half where that atom is much the lighter.", "search": "The learned potential PET-MAD relaxed 112 starts, which were made by docking it at random sites. It then tried 96 changes to the lowest. Another learned potential relaxed 144 more starts. DFT relaxed 5 of the proposed structures.", "known_errors": ["Against 9 binding energies of H, O and small molecules on Ru, Rh and Ir, derived from measurements, the mean absolute error was 0.33 eV (29% of the mean size) in rev-vdW-DF2, 0.49 (43%) in r²SCAN+rVV10, 0.33 (29%) in optB88-vdW and 0.29 (25%) in RPBE. In rev-vdW-DF2, all of them were too strong. RPBE's error is mostly that of NH₃ and two alkanes, which it binds too weakly or not at all. In rev-vdW-DF2, 7 differences between them of over 0.2 eV (0.61 on average) were 25% off, and 100% had the right sign. So rev-vdW-DF2 missed our pass mark (0.2 eV and 25%, with differences under 50% off and 85% right in sign). Trends between faces are barely tested. No measured case had a halogen, a precursor or a large ligand, or was on Mo or a compound.", "A random 75 early fragments were searched again, about three times as hard and from another seed. In rev-vdW-DF2 that found a state over 0.1 eV lower (3% of a mean formation energy) in 6 of them, by at most 0.8 eV. The larger ones among them had had about 50 to 65 starts on PET-MAD, where later ones have 112."], "adsorption_energy_eV": {"reaction": "Hdmap(g) → Hdmap*", "rev-vdW-DF2": -1.1, "r²SCAN+rVV10": -1.21, "optB88-vdW": -1.22, "RPBE": -0.12, "range": "1.10 eV, 121% of their mean size (0.12 eV without RPBE)", "signs": "agree"}, "formation_energy_eV": {"reaction": "5 CH4(g) + H2O(g) + NH3(g) → Hdmap* + 6 H2(g)", "rev-vdW-DF2": 3.41, "r²SCAN+rVV10": 3.87, "optB88-vdW": 3.27, "RPBE": 5.51, "range": "2.24 eV, 56% of their mean size (0.60 eV without RPBE)", "signs": "agree"}, "desorption": {"about": "Whole, by detailed balance with an ideal gas, assuming that every collision sticks with no barrier, on 15 sites a nm². It may react sooner. The adsorbate's atoms vibrate harmonically on a rigid slab, with imaginary modes and those under 50 cm⁻¹ raised to that, which understates the entropy of what is loosely bound.", "°C": [200, 300, 400], "rev-vdW-DF2_zero_point_change_on_adsorbing_eV": 0.02, "free_energy_of_adsorption_at_10_Pa_eV": {"rev-vdW-DF2": [0.24, 0.51, 0.78], "r²SCAN+rVV10": [0.13, 0.4, 0.67], "optB88-vdW": [0.13, 0.4, 0.66]}, "log10_rate_constant_per_s": {"rev-vdW-DF2": [6.5, 8.4, 9.7], "r²SCAN+rVV10": [5.3, 7.4, 8.8], "optB88-vdW": [5.2, 7.3, 8.8], "range": [1.3, 1.1, 0.9]}, "unbound_at_this_structure_or_too_weakly_bound_for_a_rate_in": ["RPBE"]}, "in_rev-vdW-DF2": {"bonded": "O to 1 Al", "bonds_to_the_slab_Å": {"O7–Al(s)": [1.98]}, "own_bonds_Å": {"C1–C5": 1.51, "C5–O7": 1.46, "C5–C9": 1.54, "C9–N12": 1.47, "N12–C13": 1.46, "N12–C17": 1.46}, "bader_charge_e": -0.13, "bader_charges_e": {"C1": 0.02, "C5": 0.42, "O7": -1.23, "C9": 0.33, "N12": -0.98, "C13": 0.34, "C17": 0.31}, "work_function_eV": {"clean": 4.89, "with_it": 3.33}, "largest_move_of_a_slab_atom_Å": 0.19, "wavenumbers_cm-1": "24 36 42 77 98 119 128 159 223 237 251 282 320 401 416 428 481 561 801 824 893 915 921 1020 1031 1047 1069 1084 1093 1145 1184 1250 1258 1273 1316 1325 1359 1375 1394 1415 1428 1430 1436 1441 1447 1448 1457 2733 2854 2864 2893 2896 2928 2970 2975 2979 2995 3009 3011 3021", "poses_and_their_eV_above_it_on_the_structures_mesh": [["O to 1 Al", 0.0], ["O to 1 Al; N to 1 Al", 0.0], ["N to 1 Al", 0.11], ["O to 1 Al; N to 1 Al", 0.13]], "structure_Å": "C1 0.00 0.00 3.56; H2 0.27 -0.62 2.69; H3 -1.01 -0.28 3.89; H4 0.72 -0.20 4.36; C5 0.05 1.46 3.19; H6 1.04 1.73 2.79; O7 -0.94 1.75 2.14; H8 -1.18 2.73 2.37; C9 -0.36 2.40 4.34; H10 -1.25 1.98 4.83; H11 0.45 2.48 5.09; N12 -0.73 3.70 3.76; C13 -1.80 4.39 4.47; H14 -2.68 3.73 4.54; H15 -2.09 5.29 3.90; H16 -1.51 4.70 5.49; C17 0.43 4.57 3.56; H18 0.86 4.91 4.53; H19 0.14 5.45 2.97; H20 1.22 4.04 3.00; Al(s) -0.77 1.57 0.19"}, "run_times": ["a search for a fragment's poses with the learned potential PET-MAD (84 atoms): 633 s on 16 vCPUs (AMD EPYC).", "relaxations with a learned potential, and not DFT (84 atoms): 33 s on one shared H100.", "rev-vdW-DF2 relaxation of a slab, 6 runs (64 to 84 atoms): 23 to 247 s each on 16 vCPUs (AMD EPYC).", "rev-vdW-DF2 single point on a slab, with a search for lower electronic states, 4 runs (64 to 84 atoms): 12 to 358 s each on 16 vCPUs (AMD EPYC).", "r²SCAN+rVV10 single point on a slab, with a search for lower electronic states, 2 runs (64 to 84 atoms): 68 to 130 s each on 16 vCPUs (AMD EPYC).", "optB88-vdW single point on a slab, with a search for lower electronic states, 2 runs (64 to 84 atoms): 25 to 49 s each on 16 vCPUs (AMD EPYC).", "RPBE single point on a slab, with a search for lower electronic states, 2 runs (64 to 84 atoms): 17 to 42 s each on 16 vCPUs (AMD EPYC).", "rev-vdW-DF2 force constants of an adsorbate by finite differences in the DFT code, 4 runs (84 atoms): 470 to 543 s each on 16 vCPUs (AMD EPYC)."]}